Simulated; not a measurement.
{"formula": "CdAs2", "space_group": "I4_122", "property": "effective masses", "method": {"name": "r²SCAN+rVV10 without spin–orbit coupling or phonons, as the bare bands' conductivity masses, averaged over each edge's carriers at 300 K", "program": "The DFT code and BoltzTraP2 26.3.1", "known_error": "In our tests against HSE06 with spin–orbit coupling, r²SCAN's mean masses were 8% off for the electrons of 12 semiconductors and 13% off for the holes of nine, which were mostly too light."}, "notes": ["A carrier's mass is the harmonic mean over directions.", "The distance to the next band is the least at one k-point, among the states within 0.1 eV of the edge.", "Coordinates of k are in the reciprocal axes of the conventional cell."], "caution": "The crystal's structure or ground state is in some doubt; see the notes after the results.", "values": {"electron_mass_mₑ": 0.22, "electron_masses_by_direction_mₑ": {"in the ab plane": 0.47, "along c": 0.11}, "electron_density_of_states_mass_mₑ": 0.29, "effective_density_of_conduction_states_at_300_K_per_cm3": 4e+18, "conduction_bottom_at": "Γ", "distance_to_the_next_conduction_band_eV": 1.91, "hole_mass_mₑ": 0.44, "hole_masses_by_direction_mₑ": {"in the ab plane": 0.63, "along c": 0.27}, "hole_density_of_states_mass_mₑ": 0.45, "effective_density_of_valence_states_at_300_K_per_cm3": 7.5e+18, "valence_top_at": "zone-boundary point k = (1, 0, 0)", "distance_to_the_next_valence_band_eV": 0.41}, "measured": ["The measured electron mass is 0.15 mₑ, along c, longitudinal, by cyclotron resonance, on a single crystal (quoted by Basalaev et al., 2017).", "The measured electron mass is 0.58 mₑ, in the basal plane, transverse to the c axis, by cyclotron resonance, on a single crystal (quoted by Basalaev et al., 2017).", "The measured hole mass is 0.094 mₑ, along c, longitudinal, by cyclotron resonance, on a single crystal (quoted by Basalaev et al., 2017).", "The measured hole mass is 0.346 mₑ, in the basal plane, transverse to the c axis, by cyclotron resonance, on a single crystal (quoted by Basalaev et al., 2017).", "Measured: electron mass 0.2 m_e.", "Measured: hole mass 0.346 m_e (tetragonal, single crystal, transverse, cyclotron resonance)."], "structure": {"cell": {"a": 7.98, "c": 4.693}, "sites": [["Cd", "4a", 0, 0, 0], ["As", "8f", 0.4397, 0.25, 0.125]], "relaxed_in": "r²SCAN+rVV10", "starting_structure": "a calculated one from the Materials Project"}, "ground_state": {"method": "r²SCAN+rVV10", "program": "dft", "energy_above_hull_meV_per_atom": 0, "magnetic_order": "none"}, "notes_on_the_results": {"notes": ["The remaining notes are on the crystal's structure and ground state.", "At its size, the gap in r²SCAN+rVV10 is typically 20 to 40% too narrow, by our tests, and can be under half the real one."]}, "run_times": {"this_property": ["r²SCAN+rVV10 single point with band energies (6 atoms, 160 k-points, bands at 46 k-points): 11 s on 4 vCPUs (AMD EPYC).", "r²SCAN+rVV10 single point with band energies, 5 runs (6 atoms, 160 k-points): from 8 s (bands at 200 k-points) to 25 s (bands at 320 k-points) on 16 vCPUs, summing to 79 s.", "BoltzTraP2, band interpolation and Boltzmann transport (6 atoms, 3 bands, 629 irreducible k-points): 27 s on 4 vCPUs (AMD EPYC).", "Together these used 24 vCPU-minutes."]}}